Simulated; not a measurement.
{"series": "N atoms through sheets with a six-atom hole (one ring) whose 6 rim atoms each carry one H", "what_changes": "the sheet", "about": "These values are gathered from the members' own records, and the series may have further members that aren't given here. A pair of members is compared in the methods that have both. The methods disagree on it if two put it in opposite orders, each by more than any stated margin, and it's otherwise too close to tell if one is within that margin. Signs are counted likewise. A percentage is null where the mean size is within the margin. Agreement between methods doesn't show that they're right.", "quantities": [{"quantity": "the atom's binding energy in the deepest minimum that was found at the opening with the sheet's atoms in their places, from the free atom (positive where it binds), in eV", "methods_and_checks": ["Plane-wave PAW DFT in VASP 6.6.1, on a neutral, free-standing sheet. r²SCAN+rVV10 (in TaS₂ and NbS₂, rev-vdW-DF2) relaxed the minima and paths, which the learned potential PET-MAD-S 1.6 proposed, and the other functionals are single points at its structures. Energies are static, with no zero-point terms. This kind missed its only measured barrier: r²SCAN+rVV10 gives 4.2 eV for H through flat graphene, four times the 1.0 eV that one lab infers for it (Sun et al., arXiv:1912.09220), perhaps of another process. H's binding to graphene is within 3% of a value inferred from its lifetime on graphite, and Si's bond in graphene's vacancy within 4% of its imaged length. Six of seven observed sites or moments are right. The exception is H on h-BN, which is seen on B in a thin film, and here rests unbonded. Nothing is checked for the chalcogenides, or for a barrier at a defect. The search can miss a lower path or minimum. Two random cases that were searched again, harder and from another seed, gave the same within 1 meV, which is too few to say how often. The cell's size is still untested for atoms. The other functionals are at the main one's lattice constant, so part of their spread is strain. In graphene and h-BN, RPBE gains about 0.8 eV for each Å by which the sheet's bonds lengthen in all, which can be most of a low barrier, and rev-vdW-DF2 a third of that. "], "members": [{"member": "graphene", "note": "In r²SCAN+rVV10 a minimum with an atom of the sheet out of its place lies 2.16 eV deeper.", "r²SCAN+rVV10": 1.37, "HSE06+D3(BJ)": 1.3, "rev-vdW-DF2": 1.82, "RPBE+D3(0)": 1.76}, {"member": "monolayer h-BN", "note": "In r²SCAN+rVV10 a minimum with an atom of the sheet out of its place lies 3.08 eV deeper.", "r²SCAN+rVV10": 0.72, "HSE06+D3(BJ)": 0.73, "rev-vdW-DF2": 1.06, "RPBE+D3(0)": 1.0}], "agreement": {"margin": 0.1, "all methods": {"on_each_member's_sign": {"agree": 2, "disagree": 0}, "on_each_pair's_order": {"agree": 1, "disagree": 0}}, "HSE06+D3(BJ) against r²SCAN+rVV10": {"on_each_member's_sign": {"agree": 2, "disagree": 0}, "on_each_pair's_order": {"agree": 1, "disagree": 0}, "mean_difference": -0.03, "mean_absolute_difference_as_percent_of_the_mean_size": 3.8, "mean_absolute_difference_in_changes_between_members_as_percent_of_their_mean_size": 12.3}, "rev-vdW-DF2 against r²SCAN+rVV10": {"on_each_member's_sign": {"agree": 2, "disagree": 0}, "on_each_pair's_order": {"agree": 1, "disagree": 0}, "mean_difference": 0.395, "mean_absolute_difference_as_percent_of_the_mean_size": 37.8, "mean_absolute_difference_in_changes_between_members_as_percent_of_their_mean_size": 16.9}, "RPBE+D3(0) against r²SCAN+rVV10": {"on_each_member's_sign": {"agree": 2, "disagree": 0}, "on_each_pair's_order": {"agree": 1, "disagree": 0}, "mean_difference": 0.335, "mean_absolute_difference_as_percent_of_the_mean_size": 32.1, "mean_absolute_difference_in_changes_between_members_as_percent_of_their_mean_size": 16.9}}}]}